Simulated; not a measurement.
{"formula": "LuBe13", "space_group": "Fm-3c", "property": "Bader charges", "method": {"name": "r²SCAN, with Bader's analysis of the density", "program": "our DFT code", "known_error": "In our tests on over 100 crystals, our DFT code's and VASP's mean charges of an element differed by 0.01 e in the median, and by about 0.3 e at most, in perchlorates, where our DFT code's match a calculation with all the electrons."}, "notes": ["Sites are numbered by element in the order of the structure's list, and are given only where an element's atoms differ by 0.05 e or more.", "A Bader charge is not an oxidation state: in a salt it's usually smaller, and in an alloy it also counts how the atoms share the space.", "Our own script averages the atoms' charges, and gives any maximum of the density on a bond between two like atoms of a non-metal or metalloid to those atoms.", "Electrons between the atoms, as in an electride, count as an atom's unless the density has a maximum there."], "structure": {"cell": {"a": 10.099}, "sites": [["Lu", "8a", 0.25, 0.25, 0.25], ["Be", "8b", 0, 0, 0], ["Be", "96i", 0, 0.1147, 0.177]], "relaxed_in": "r²SCAN", "starting_structure": "a calculated one from the Materials Project"}, "values": {"mean_charges_e": {"Lu": 1.59, "Be": -0.12}, "charges_of_unlike_sites_e": {"Be1": -7.19, "Be2": 0.47}, "mean_basin_volumes_Å3": {"Lu": 14.2, "Be": 8.8}}, "ground_state": {"method": "r²SCAN", "program": "our DFT code", "energy_above_hull_meV_per_atom": 0, "magnetic_order": "none"}, "run_times": {"this_property": ["Our DFT code, r²SCAN single point with Bader charges (28 atoms, 7×7×7 k-mesh): 9.0 min on 4 vCPUs (AMD EPYC)."]}}